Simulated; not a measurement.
{"formula": "La4Rh2Ag", "space_group": "Cc", "property": "Bader charges", "method": {"name": "r²SCAN, with Bader's analysis of the density", "program": "our DFT code", "known_error": "In our tests on over 100 crystals, our DFT code's and VASP's mean charges of an element differed by 0.01 e in the median, and by about 0.3 e at most, in perchlorates, where our DFT code's match a calculation with all the electrons."}, "notes": ["Sites are numbered by element in the order of the structure's list, and are given only where an element's atoms differ by 0.05 e or more.", "A Bader charge is not an oxidation state: in a salt it's usually smaller, and in an alloy it also counts how the atoms share the space.", "Our own script averages the atoms' charges, and gives any maximum of the density on a bond between two like atoms of a non-metal or metalloid to those atoms.", "Electrons between the atoms, as in an electride, count as an atom's unless the density has a maximum there."], "values": {"mean_charges_e": {"La": 1.18, "Rh": -1.77, "Ag": -1.19}, "charges_of_unlike_sites_e": {"La1": 1.23, "La2": 1.18, "La3": 1.16, "La4": 1.14, "Rh1": -1.69, "Rh2": -1.85}, "mean_basin_volumes_Å3": {"La": 25.1, "Rh": 30.5, "Ag": 30.6}}, "structure": {"cell": {"a": 8.772, "b": 14.867, "c": 7.339, "beta": 126.68}, "sites": [["La", "4a", 0, 0.0201, 0], ["La", "4a", 0.0147, 0.4335, 0.3707], ["La", "4a", 0.079, 0.2237, 0.666], ["La", "4a", 0.2679, 0.2153, 0.3372], ["Rh", "4a", 0.3081, 0.0954, 0.033], ["Rh", "4a", 0.4049, 0.3394, 0.7225], ["Ag", "4a", 0.174, 0.3792, 0.0011]], "relaxed_in": "r²SCAN", "starting_structure": "a calculated one from the Alexandria database"}, "ground_state": {"method": "r²SCAN", "program": "our DFT code", "energy_above_hull_meV_per_atom": 27, "magnetic_order": "none"}, "run_times": {"this_property": ["Our DFT code, r²SCAN single point with Bader charges (14 atoms, 245 k-points): 46 s on 16 vCPUs (AMD EPYC)."]}}